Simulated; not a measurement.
{"formula": "C14H14N6O", "space_group": "Cc", "property": "effective masses", "method": {"name": "r²SCAN+rVV10 without spin–orbit coupling or phonons, as the bare bands' conductivity masses, averaged over each edge's carriers at 300 K", "program": "The DFT code and BoltzTraP2 26.3.1"}, "notes": ["A carrier's mass is the harmonic mean over directions.", "The distance to the next band is the least at one k-point, among the states within 0.1 eV of the edge.", "A density-of-states mass gives the effective density of states at 300 K, and can lie under the conductivity mass where a band isn't parabolic.", "Coordinates of k are in the reciprocal axes of the conventional cell.", "The remaining notes are on the crystal's structure and ground state.", "In a crystal of molecules, the gap in r²SCAN+rVV10 was typically 35 to 45% narrower than by G₀W₀ in our tests."], "structure": {"cell": {"a": 13.181, "b": 12.17, "c": 8.372, "beta": 98.69}, "sites": [["C", "4a", 0, 0.0104, 0], ["C", "4a", 0.0383, 0.3301, 0.2901], ["C", "4a", 0.0652, 0.0362, 0.4391], ["C", "4a", 0.0609, 0.4431, 0.2867], ["C", "4a", 0.1244, 0.2797, 0.8722], ["C", "4a", 0.1275, 0.2618, 0.711], ["C", "4a", 0.1512, 0.4495, 0.224], ["C", "4a", 0.2325, 0.2603, 0.6973], ["C", "4a", 0.2619, 0.6932, 0.6148], ["C", "4a", 0.2688, 0.1003, 0.1401], ["C", "4a", 0.3058, 0.0307, 0.2649], ["C", "4a", 0.3528, 0.3862, 0.1342], ["C", "4a", 0.3556, 0.1, 0.3867], ["C", "4a", 0.4139, 0.4426, 0.5673], ["H", "4a", 0.0181, 0.5109, 0.325], ["H", "4a", 0.061, 0.2853, 0.9393], ["H", "4a", 0.0634, 0.2516, 0.6162], ["H", "4a", 0.1208, 0.0779, 0.3807], ["H", "4a", 0.1975, 0.4818, 0.6976], ["H", "4a", 0.2232, 0.0856, 0.0243], ["H", "4a", 0.2677, 0.2486, 0.59], ["H", "4a", 0.2982, 0.0575, 0.7668], ["H", "4a", 0.3755, 0.4028, 0.2626], ["H", "4a", 0.3875, 0.3669, 0.504], ["H", "4a", 0.3957, 0.0784, 0.5048], ["H", "4a", 0.4156, 0.3435, 0.0886], ["H", "4a", 0.4364, 0.423, 0.6954], ["H", "4a", 0.4734, 0.2103, 0.8302], ["O", "4a", 0.3276, 0.484, 0.0472], ["N", "4a", 0.1094, 0.2698, 0.2343], ["N", "4a", 0.1782, 0.3445, 0.1952], ["N", "4a", 0.2236, 0.2883, 0.9447], ["N", "4a", 0.2912, 0.2761, 0.8394], ["N", "4a", 0.2985, 0.2029, 0.1891], ["N", "4a", 0.3504, 0.2048, 0.3413]], "relaxed_in": "r²SCAN+rVV10", "starting_structure": "a measured one from the Crystallography Open Database"}, "values": {"electron_mass_mₑ": 8.4, "electron_masses_by_direction_mₑ": {"at 2° from c": 4.8, "at 2° from the normal to the bc plane": 12, "along b": 15}, "electron_density_of_states_mass_mₑ": 7.0, "effective_density_of_conduction_states_at_300_K_per_cm3": 4.7e+20, "conduction_bottom_at": "zone-boundary point k = (1, 0, 0)", "distance_to_the_next_conduction_band_eV": 0.0, "hole_mass_mₑ": 8.9, "hole_masses_by_direction_mₑ": {"at 17° from c": 7.3, "at 17° from the normal to the bc plane": 9.7, "along b": 10}, "hole_density_of_states_mass_mₑ": 6.4, "effective_density_of_valence_states_at_300_K_per_cm3": 4.1e+20, "valence_top_at": "Γ", "distance_to_the_next_valence_band_eV": 0.0}, "ground_state": {"method": "r²SCAN+rVV10", "program": "dft", "energy_above_hull_meV_per_atom": 360, "magnetic_order": "none"}, "notes_on_the_results": {"notes": ["The remaining notes are on the crystal's structure and ground state.", "Its volume ends 5% smaller than in the measured structure from which it began. The calculation leaves out thermal and zero-point expansion."], "on_the_method": {"known_error": "We have no test on crystals of molecules or on bands as narrow as its electrons' and holes', whose masses depend strongly on the functional, and whose real carriers often hop as small polarons."}}, "run_times": {"this_property": ["r²SCAN+rVV10 single point with band energies, 5 runs (70 atoms, 18 k-points): from 35 s (bands at 95 k-points) to 3.9 min (bands at 320 k-points) on 16 vCPUs, summing to 8.2 min.", "BoltzTraP2, band interpolation and Boltzmann transport (70 atoms, 15 bands, 281 irreducible k-points): 5 s on 4 vCPUs (AMD EPYC).", "Together these used 2.2 vCPU-hours."]}}